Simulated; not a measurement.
{"formula": "Cd2As3I", "space_group": "C2/c", "property": "Seebeck coefficient against doping and temperature", "of": {"carriers": "electrons"}, "method": {"name": "Boltzmann equation at a constant relaxation time, on r²SCAN's bands with spin–orbit coupling and without rVV10", "program": "The DFT code and BoltzTraP2 26.3.1", "known_error": "In our only tests with gaps over 1 eV in r²SCAN, on three oxides and TiCoSb, whose gaps reach 2.2 eV, it fell short of all 14 measured coefficients, typically by a third."}, "notes": ["BoltzTraP2 interpolated the bands from 482 k-points that symmetry leaves distinct, and misses further points near the edges by about 1 meV.", "Each mass is that of one parabolic band with as many electrons and the same conductivity or Seebeck coefficient.", "The values without an axis are for grains of all orientations side by side. In so low a symmetry the axes are the conductivity's principal ones, which are found anew at each doping and temperature.", "While one sign of carrier conducts, the coefficient depends on how the relaxation time changes with energy, and not on its length. The second set of values has scattering in proportion to the density of states, which in doped crystals missed measurements by more, nearly always falling short, and sometimes had the wrong sign.", "Doping only moves the Fermi level in the static crystal's bands, which is crude at 10²¹ per cm³. Phonon drag and polarons are left out, and whether the crystal can be so doped or so heated isn't calculated.", "The remaining notes are on the crystal's structure and ground state.", "The gap in r²SCAN+rVV10 is typically 20 to 30% too narrow, by our tests."], "caution": "Some of these results are doubtful; see the notes after them.", "values": {"net_doping_per_cm3": [1e+18, 1e+19, 1e+20, 1e+21], "seebeck_coefficient_microvolt_per_K": {"300 K": [-403, -214, -79, -26], "600 K": [-508, -314, -147, -50], "900 K": [-571, -380, -200, -72]}, "seebeck_coefficient_with_scattering_by_density_of_states_microvolt_per_K": {"300 K": [-348, -163, -35, 8], "600 K": [-438, -245, -80, 6], "900 K": [-493, -299, -119, -3]}, "seebeck_coefficient_by_axis_microvolt_per_K": {"best conducting": {"300 K": [-403, -213, -76, -20], "600 K": [-505, -310, -142, -42], "900 K": [-565, -373, -192, -68]}, "second": {"300 K": [-404, -214, -75, -39], "600 K": [-503, -308, -137, -68], "900 K": [-561, -368, -185, -89]}, "third": {"300 K": [-402, -214, -94, -20], "600 K": [-530, -337, -180, -40], "900 K": [-606, -419, -240, -60]}}, "conductivity_over_relaxation_time_1e18_per_ohm_m_s": {"300 K": [0.096, 0.95, 8.6, 60], "600 K": [0.089, 0.88, 8.3, 57], "900 K": [0.083, 0.81, 7.7, 54]}, "conductivity_over_relaxation_time_by_axis_1e18_per_ohm_m_s": {"best conducting": {"300 K": [0.13, 1.3, 12, 72], "600 K": [0.12, 1.2, 11, 68], "900 K": [0.11, 1.1, 10, 64]}, "second": {"300 K": [0.11, 1.1, 10, 56], "600 K": [0.1, 1.0, 9.3, 54], "900 K": [0.091, 0.89, 8.2, 50]}, "third": {"300 K": [0.044, 0.43, 4.1, 52], "600 K": [0.043, 0.43, 4.5, 50], "900 K": [0.047, 0.46, 4.8, 47]}}, "undoped_seebeck_coefficient_microvolt_per_K": {"600 K": -518, "900 K": -394}, "undoped_seebeck_coefficient_with_scattering_by_density_of_states_microvolt_per_K": {"600 K": -858, "900 K": -606}, "undoped_seebeck_coefficient_by_axis_microvolt_per_K": {"best conducting": {"600 K": -497, "900 K": -360}, "second": {"600 K": -756, "900 K": -558}, "third": {"600 K": -178, "900 K": -226}}, "undoped_conductivity_over_relaxation_time_1e18_per_ohm_m_s": {"600 K": 0.00013, "900 K": 0.01}, "undoped_conductivity_over_relaxation_time_by_axis_1e18_per_ohm_m_s": {"best conducting": {"600 K": 0.00018, "900 K": 0.014}, "second": {"600 K": 0.00013, "900 K": 0.0097}, "third": {"600 K": 8.3e-05, "900 K": 0.0067}}, "undoped_carriers_of_each_sign_per_cm3": {"600 K": 1100000000000000.0, "900 K": 9.4e+16}, "fermi_level_above_the_conduction_band_bottom_eV": {"300 K": [-0.06, 0.01, 0.14, 0.45], "600 K": [-0.17, -0.05, 0.12, 0.44], "900 K": [-0.31, -0.13, 0.08, 0.41]}, "conductivity_mass_in_electron_masses": {"300 K": [0.29, 0.3, 0.33, 0.47], "600 K": [0.32, 0.32, 0.34, 0.49], "900 K": [0.34, 0.35, 0.37, 0.53]}, "seebeck_mass_in_electron_masses": {"300 K": [0.5, 0.5, 0.59, 0.86], "600 K": [0.56, 0.57, 0.64, 0.84], "900 K": [0.63, 0.64, 0.69, 0.83]}, "highest_power_factor_over_relaxation_time_1e10_W_per_m_K2_s": {"300 K": 5.9, "600 K": 20, "900 K": 36}, "doping_at_that_power_factor_per_cm3": {"300 K": 2e+20, "600 K": 3e+20, "900 K": 3e+20}, "seebeck_coefficient_at_that_power_factor_microvolt_per_K": {"300 K": -57, "600 K": -99, "900 K": -128}, "with_a_coefficient_of_at_least_100_microvolt_per_K": {"highest_power_factor_over_relaxation_time_1e10_W_per_m_K2_s": {"300 K": 5.2, "600 K": 20}, "doping_at_that_power_factor_per_cm3": {"300 K": 5e+19, "600 K": 3e+20}, "seebeck_coefficient_at_that_power_factor_microvolt_per_K": {"300 K": -111, "600 K": -101}}, "gap_of_these_bands_eV": 1.12}, "structure": {"cell": {"a": 8.469, "b": 9.619, "c": 7.98, "beta": 100.77}, "sites": [["Cd", "8f", 0.2452, 0.1444, 0.2917], ["As", "4e", 0, 0.7903, 0.25], ["As", "8f", 0.1242, 0.0476, 0.9703], ["I", "4e", 0, 0.3733, 0.25]], "relaxed_in": "r²SCAN+rVV10", "starting_structure": "a measured one from the Crystallography Open Database"}, "ground_state": {"method": "r²SCAN+rVV10", "program": "dft", "energy_above_hull_meV_per_atom": 0, "magnetic_order": "none"}, "notes_on_the_results": {"notes": ["The bands have a gap of 1.12 eV, against a gap of 1.12 eV without spin–orbit coupling.", "Within 0.3 eV of their bottom, the conduction bands have minima at a point near k = (0, 0.5, 0) (2 valleys) and at a point near k = (0.43, 0, 0.27) (2 valleys, 0.17 eV higher). Here k is in the reciprocal axes of the conventional cell. Valleys with a barrier of under 15 meV between them count as one.", "The undoped values hang on the gap, and the coefficient above all on the assumption that electrons and holes have the same relaxation time. At 600 and 900 K they hold only for a perfect crystal, since a real one's defects can outnumber so few carriers. At 600 K the coefficient can be tens of μV/K off, since the sums count no state over 18 kT from the Fermi level. At 300 K the gap is too wide for the sums to give them.", "The highest power factor is sought among the dopings of 10¹⁷ to 10²¹ per cm³ that give the coefficient the carriers' own sign, and leave the Fermi level within 0.5 eV of the gap. At 300 and 600 K its coefficient is under 100 μV/K in size, so the carriers' own conduction of heat would leave a poor thermoelectric."]}, "run_times": {"this_property": ["r²SCAN single point, 2 runs (12 atoms): 10 s (32 k-points) and 28 s (147 k-points) on 4 vCPUs (AMD EPYC).", "r²SCAN single point with band energies, 3 runs (12 atoms, 32 k-points): from 7 s (bands at 54 k-points) to 16 s (bands at 86 k-points) on 16 vCPUs (AMD EPYC), summing to 33 s.", "r²SCAN+SOC single point with band energies, 5 runs (12 atoms, 32 k-points): from 35 s (bands at 111 k-points) to 77 s (bands at 110 k-points) on 16 vCPUs, summing to 3.9 min.", "BoltzTraP2, band interpolation and Boltzmann transport (12 atoms, 8 bands, 482 irreducible k-points): 4 s on 4 vCPUs (Intel Xeon).", "BoltzTraP2, band interpolation and search for valleys (12 atoms, 8 bands, 482 irreducible k-points): 3 s on 4 vCPUs (Intel Xeon).", "Together these used 74 vCPU-minutes."]}}